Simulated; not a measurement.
{"formula": "Ca2GeS4", "space_group": "Ama2", "property": "band gap under pressure", "method": {"name": "r²SCAN, from cells of slightly less and more volume with the shape and atoms relaxed, at 0 K", "program": "dft", "known_error": "In our tests of r²SCAN on nine mostly stiff crystals without moments, the gap's dE/d ln V was on average 1.0 eV from the measured one and its dE/dP 7 meV per GPa, though a soft crystal's error per GPa can be many times that."}, "notes": ["The remaining notes are on the crystal's structure and ground state.", "The gap in r²SCAN is typically 20 to 30% too narrow, by our tests."], "caution": "Some of these results are doubtful; see the notes after them.", "structure": {"cell": {"a": 9.551, "b": 9.92, "c": 6.875}, "sites": [["Ca", "4a", 0, 0, 0], ["Ca", "4b", 0.25, 0.1893, 0.4501], ["Ge", "4b", 0.25, 0.2717, 0.9642], ["S", "4b", 0.25, 0.0736, 0.809], ["S", "4b", 0.25, 0.4321, 0.7389], ["S", "8c", 0.0621, 0.2716, 0.152]], "relaxed_in": "r²SCAN", "starting_structure": "a calculated one from the Open Quantum Materials Database"}, "values": {"gap_slope_with_pressure_meV_per_GPa": -15.9, "gap_slope_with_log_volume_eV": 0.63, "least_direct_gap_slope_with_log_volume_eV": 0.63, "hydrostatic_bulk_modulus_GPa": 39.9}, "ground_state": {"method": "r²SCAN", "program": "dft", "energy_above_hull_meV_per_atom": 40, "band_gap_eV": 2.9, "magnetic_order": "none"}, "notes_on_the_results": {"notes": ["With 2% less and more volume (steps of 0.02 in ln V), and the shape and atoms relaxed, the pressure changes by +0.84 and −0.76 GPa, which is a bulk modulus of 39.9 GPa. Each 1% of volume changes a by 0.34%, b by 0.44% and c by 0.22%.", "The r²SCAN gap changes by −13 meV when squeezed and by +12 meV when stretched, so dE/d ln V is 0.63 eV and dE/dP is −15.9 meV per GPa.", "The gap stays direct, so the least direct gap has nearly the same slope.", "A slope of under 1 eV in the volume is within the method's error, so even its sign is unsure.", "The remaining notes are on the crystal's structure and ground state.", "The crystal lies 40 meV per atom above another structure of this formula, one from the Materials Project in space group Pnma."]}, "run_times": {"this_property": ["r²SCAN relaxation in a fixed cell, 6 runs (14 atoms, 144 k-points): from 13 s (4 steps) to 20 s (5 steps) on 16 vCPUs, summing to 1.7 min.", "r²SCAN single point with band energies, 3 runs (14 atoms, 32 k-points, bands at 50 k-points): 10 to 12 s each on 16 vCPUs (AMD EPYC), summing to 33 s.", "Together these used 35 vCPU-minutes."]}}